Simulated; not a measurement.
{"fragment": "F2", "formula": "F2", "face": "CoSi₂(111)", "about": "Part of a network of reactions for the thermal atomic layer deposition of CoSi2 on itself. The slab was cut from the crystal at rev-vdW-DF2's lattice (a = 5.349 Å), and is 10.7 Å thick, with its lowest 50% of atoms held and Si outermost. In rev-vdW-DF2 it had the lowest surface energy of 18 endings of 9 low-index faces that aren't polar, each in its smallest cell, at chemical potentials midway between those of the film's equilibria with its two neighbouring solids. In rev-vdW-DF2's tests of this slab with Cl, CO and an adatom, a finer k-mesh than the energies' moved an energy of adsorption by up to 0.02 eV (1.6%), a wider cell (where the site was the same) by 0.01 eV (1.2%), and more held layers by 0.09 eV (7.5%), where the percentages are of those energies' mean size.", "method": "Plane-wave PAW DFT. rev-vdW-DF2 made the structures and vibrations, from starts that learned potentials proposed, and r²SCAN+rVV10, optB88-vdW and RPBE are single points on those structures. optB88-vdW is close kin to rev-vdW-DF2, so their agreement shows little, and RPBE has no dispersion, so it binds large fragments too weakly. A star marks what is adsorbed. Each fragment is alone in its cell on a clean face, where a film that grows is crowded and rough. Energies are electronic, with no zero-point energy unless they say so. The slab is Co36Si72, with its lowest 54 atoms held, in a cell of 1.12 nm² by 27.5 Å, with a dipole correction. Its k-mesh is 2×2 shifted for structures and 3×3 shifted for energies, which are extrapolated from a Gaussian smearing of 0.2 eV. Each energy had a search for lower electronic states. rev-vdW-DF2's also tested for a magnet, and the other methods have spin only where it found one. Free molecules and solids were relaxed in rev-vdW-DF2 too, in cells and meshes of their own, and each method has one cutoff for them and the slab. Atoms count as bonded within 1.22 times the sum of their covalent radii plus 0.1 Å, and hollows of different stacking aren't told apart. Wavenumbers are with the slab held still, so by the reduced mass the stretch of a bond to one of its atoms is too low, by up to about half where that atom is much the lighter.", "search": "The learned potential PET-MAD relaxed 40 starts, which were made by docking it at random sites. Another learned potential relaxed 48 more starts. DFT relaxed 3 of the proposed structures.", "known_errors": ["Against 9 binding energies of H, O and small molecules on Ru, Rh and Ir, derived from measurements, the mean absolute error was 0.33 eV (29% of the mean size) in rev-vdW-DF2, 0.49 (43%) in r²SCAN+rVV10, 0.33 (29%) in optB88-vdW and 0.29 (25%) in RPBE. In rev-vdW-DF2, all of them were too strong. RPBE's error is mostly that of NH₃ and two alkanes, which it binds too weakly or not at all. In rev-vdW-DF2, 7 differences between them of over 0.2 eV (0.61 on average) were 25% off, and 100% had the right sign. So rev-vdW-DF2 missed our pass mark (0.2 eV and 25%, with differences under 50% off and 85% right in sign). Trends between faces are barely tested. No measured case had a halogen, a precursor or a large ligand, or was on Mo or a compound.", "A random 75 early fragments were searched again, about three times as hard and from another seed. In rev-vdW-DF2 that found a state over 0.1 eV lower (3% of a mean formation energy) in 6 of them, by at most 0.8 eV. The larger ones among them had had about 50 to 65 starts on PET-MAD, where later ones have 112."], "first_starts_that_became_something_else_on_PET-MAD": {"2 F*": 40}, "outcome": "No minimum was found in which it stays whole. In rev-vdW-DF2 the lowest of its starts relaxed to 2 F*.", "run_times": ["a search for a fragment's poses with the learned potential PET-MAD (110 atoms): 215 s on 16 vCPUs (Intel Xeon).", "relaxations with a learned potential, and not DFT (110 atoms): 8 s on one shared H100.", "rev-vdW-DF2 relaxation of a slab, 4 runs (108 to 110 atoms): 32 to 675 s each on 16 vCPUs (AMD EPYC, Intel Xeon).", "rev-vdW-DF2 single point on a slab, with a search for lower electronic states, 2 runs (108 atoms): 19 to 245 s each on 16 vCPUs (AMD EPYC).", "r²SCAN+rVV10 single point on a slab, with a search for lower electronic states (108 atoms): 115 s on 16 vCPUs (AMD EPYC).", "optB88-vdW single point on a slab, with a search for lower electronic states (108 atoms): 45 s on 16 vCPUs (AMD EPYC).", "RPBE single point on a slab, with a search for lower electronic states (108 atoms): 34 s on 16 vCPUs (AMD EPYC)."]}